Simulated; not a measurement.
{"step": "OC(O)CC(O)O* → CC(O)O* + CO2*", "face": "Pt(111)", "about": "Part of a network of reactions for the thermal atomic layer deposition of Pt on itself. The slab was cut from the crystal at rev-vdW-DF2's lattice (a = 3.954 Å), and is 6.8 Å thick, with its lowest 50% of atoms held. In rev-vdW-DF2's tests of this slab with Cl, CO and an adatom, a finer k-mesh than the energies' moved an energy of adsorption by up to 0.02 eV (1.5%), a wider cell (where the site was the same) by 0.03 eV (1.7%), and more held layers by 0.04 eV (2.7%), where the percentages are of those energies' mean size.", "method": "Plane-wave PAW DFT in our DFT code. rev-vdW-DF2 made the structures and vibrations, from starts that learned potentials proposed, and r²SCAN+rVV10, optB88-vdW and RPBE are single points on those structures. optB88-vdW is close kin to rev-vdW-DF2, so their agreement shows little, and RPBE has no dispersion, so it binds large fragments too weakly. A star marks what is adsorbed. Each fragment is alone in its cell on a clean face, where a film that grows is crowded and rough. Energies are electronic, with no zero-point energy unless they say so. The slab is Pt76, with its lowest 38 atoms held, in a cell of 1.29 nm² by 22.5 Å, with a dipole correction. Its k-mesh is 2×2 shifted for structures and 3×3 shifted for energies, which are extrapolated from a Gaussian smearing of 0.2 eV. Each energy had a search for lower electronic states. rev-vdW-DF2's also tested for a magnet, and the other methods have spin only where it found one. Wavenumbers are with the slab held still, so by the reduced mass the stretch of a bond to one of its atoms is too low, by up to about half where that atom is much the lighter. Reactants and products are each at their lowest found, and apart, from runs that aren't among those timed here. Atoms count as bonded within 1.22 times the sum of their covalent radii plus 0.1 Å, and hollows of different stacking aren't told apart.", "search": "The learned potential PET-MAD began 18 scans and 40 guesses with the bonds half made, and refined the lowest, which it also tried at 24 other places. Another learned potential climbed from 32 copies of the lowest tops. DFT tried 1 of the lowest paths, and a lower one may exist. Moves between sites and conformers are taken to be faster than the step. One calculator jumped between all these structures, which is the likely cause of any warning on its trajectory's energy.", "known_errors": ["Against 15 barriers of small molecules on Ru, Rh, Ir and NiAl, derived from measurements (three are those of functionals that match molecular beams, one of them RPBE), the mean absolute error was 0.41 eV (46% of the mean size) in rev-vdW-DF2, 0.50 (55%) in r²SCAN+rVV10, 0.35 (39%) in optB88-vdW and 0.16 (18%) in RPBE. On average rev-vdW-DF2 put the 7 from the gas 0.56 eV (77%) too low, the 5 splittings on the surface 0.29 eV (31%) too low and the 3 recombinations 0.28 eV (22%) too high. In rev-vdW-DF2, 29 differences between them of over 0.2 eV (0.87 on average) were 58% off, and 86% had the right sign. So rev-vdW-DF2 missed our pass mark (0.2 eV and 25%, with differences under 50% off and 85% right in sign). RPBE met it. Trends between faces are barely tested. No measured case had a halogen, a precursor or a large ligand, or was on Mo or a silicide.", "No measured case had B, Si, P, a bare cluster or a C–C scission, and the error in an energy of formation grows with each atom.", "A random 162 steps were searched again on PET-MAD alone, about three times as hard and from another seed. In rev-vdW-DF2 its top was over 0.1 eV lower (about 14% of a typical barrier) in 24, and that much higher in 11. Only 10 of the lower ones were converged saddles that lead to the products, and those were at most 0.5 eV lower.", "As a test of the program alone, VASP made r²SCAN+rVV10 single points on the same structures for 1099 steps of smaller fragments without spin. Its barriers differed from our DFT code's by a mean 0.004 eV (0.6% of their mean size), and by at most 0.03."], "outcome": "The top is a saddle that was converged on DFT's forces, with a negative curvature along its mode. DFT relaxations from its two sides gave the structures before and after it. Those could stop at 0.05 eV/Å, so either may be a shelf and no true minimum.", "top_above_the_reactants_eV": {"rev-vdW-DF2": 0.75, "r²SCAN+rVV10": 0.77, "optB88-vdW": 0.75, "RPBE": 0.72, "range": "0.05 eV, 7% of their mean size (0.02 eV without RPBE)"}, "reaction_energy_eV": {"rev-vdW-DF2": -0.87, "r²SCAN+rVV10": -0.86, "optB88-vdW": -0.88, "RPBE": -1.36, "range": "0.50 eV, 50% of their mean size (0.02 eV without RPBE)", "signs": "agree"}, "rates": {"about": "By transition-state theory, at kT/h over the highest in free energy of the top and the two sides, with no tunnelling, diffusion or count of equivalent paths. Where two fragments meet, a constant is per site, and is to be multiplied by both coverages. The adsorbate's atoms vibrate harmonically on a rigid slab, with imaginary modes and those under 50 cm⁻¹ raised to that, which understates the entropy of what is loosely bound.", "°C": [200, 300, 400], "forward": {"rev-vdW-DF2_zero_point_change_to_the_top_eV": -0.07, "rev-vdW-DF2_prefactor_over_the_top_at_300_°C_per_s": "2.6e+13", "log10_rate_constant_per_s": {"rev-vdW-DF2": [6.1, 7.4, 8.4], "r²SCAN+rVV10": [5.9, 7.3, 8.3], "optB88-vdW": [6.1, 7.5, 8.4], "RPBE": [6.4, 7.7, 8.6], "range": [0.5, 0.4, 0.3], "range_without_RPBE": [0.2, 0.2, 0.1]}}, "backward": {"rev-vdW-DF2_zero_point_change_to_the_top_eV": -0.04, "rev-vdW-DF2_prefactor_over_the_top_at_300_°C_per_s": "6.7e+10", "log10_rate_constant_per_s": {"rev-vdW-DF2": [-6.0, -3.1, -1.0], "r²SCAN+rVV10": [-6.2, -3.2, -1.1], "optB88-vdW": [-6.1, -3.2, -1.1], "RPBE": [-10.9, -7.1, -4.5], "range": [4.9, 4.0, 3.5], "range_without_RPBE": [0.2, 0.1, 0.1]}}}, "in_rev-vdW-DF2": {"apart": {"OC(O)CC(O)O*": "O to 1 Pt (×2); C to 2 Pt", "CC(O)O*": "C to 3 Pt; O to 1 Pt", "CO2*": "no bond to the slab"}, "along_the_path": {"before": {"eV_against_the_top_on_the_structures_mesh": -0.73, "parting_C2–C4_Å": 1.52, "bonded": "O to 1 Pt (×2); C to 2 Pt"}, "top": {"eV_against_the_top_on_the_structures_mesh": 0.0, "parting_C2–C4_Å": 2.02, "bonded": "O to 1 Pt (×2); C to 2 Pt"}, "after": {"eV_against_the_top_on_the_structures_mesh": -1.53, "parting_C2–C4_Å": 3.73, "bonded": "C to 3 Pt; O to 1 Pt"}}, "at_the_top": {"bonds_to_the_slab_Å": {"O3–Pt(s)": [2.16], "C4–Pt(s)": [1.98, 1.99], "O6–Pt(s)": [2.05]}, "own_bonds_Å": {"O1–C2": 1.18, "C2–O3": 1.24, "C4–C5": 1.52, "C5–O6": 1.32, "C5–O7": 1.21}, "bader_charge_e": -0.79, "bader_charges_e": {"O1": -1.04, "C2": 1.9, "O3": -1.05, "C4": -0.23, "C5": 1.62, "O6": -0.95, "O7": -1.04}, "work_function_eV": {"clean": 5.95, "with_it": 6.7}, "d_band_centre_of_the_bonded_atoms_when_clean_eV": -2.18, "largest_move_of_a_slab_atom_Å": 0.16, "wavenumbers_cm-1": "578i 64 78 103 124 136 203 240 253 308 372 472 574 615 690 708 874 1126 1133 1645 1936", "structure_Å": "O1 0.00 0.00 3.44; C2 0.38 0.75 2.61; O3 0.28 1.90 2.16; C4 1.85 -0.12 1.52; C5 2.71 -0.84 2.54; O6 3.30 -1.93 2.08; O7 2.85 -0.42 3.67; Pt(s) 0.20 2.11 0.00; Pt(s) 0.60 -0.86 0.15; Pt(s) 2.83 0.90 0.14; Pt(s) 3.23 -2.04 0.03"}}, "run_times": ["a search for a fragment's poses with the learned potential PET-MAD (83 atoms): 1,145 s on 16 vCPUs (Intel Xeon).", "a search for a step's saddles with the learned potential PET-MAD (83 atoms): 1,551 s on 16 vCPUs (Intel Xeon).", "rev-vdW-DF2 search for a saddle and its ends in our DFT code, with the learned potential PET-MAD choosing the steps (83 atoms): 529 s on 16 vCPUs (AMD EPYC).", "rev-vdW-DF2 relaxation of a slab in our DFT code (76 atoms): 85 s on 16 vCPUs (Intel Xeon).", "rev-vdW-DF2 single point on a slab in our DFT code, with a search for lower electronic states, 3 runs (76 to 83 atoms): 46 to 620 s each on 16 vCPUs (AMD EPYC, Intel Xeon).", "r²SCAN+rVV10 single point on a slab in our DFT code, with a search for lower electronic states, 2 runs (76 to 83 atoms): 208 to 278 s each on 16 vCPUs (AMD EPYC).", "optB88-vdW single point on a slab in our DFT code, with a search for lower electronic states, 2 runs (76 to 83 atoms): 71 to 264 s each on 16 vCPUs (AMD EPYC, Intel Xeon).", "RPBE single point on a slab in our DFT code, with a search for lower electronic states, 2 runs (76 to 83 atoms): 78 to 267 s each on 16 vCPUs (AMD EPYC, Intel Xeon).", "searches for saddles and their ends with a learned potential, and not DFT (83 atoms): 17 s on one shared H100.", "rev-vdW-DF2 force constants of an adsorbate by finite differences in our DFT code, 2 runs (83 atoms): 444 to 939 s each on 16 vCPUs (AMD EPYC, Intel Xeon)."]}